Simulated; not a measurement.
{"formula": "Y3RuO6", "space_group": "R-3", "property": "lattice thermal conductivity", "of": {"temperature_K": 300}, "method": {"name": "the phonons' Boltzmann equation with three-phonon, four-phonon and isotope scattering but none by spins, and wave-like tunnelling between branches, on forces from r²SCAN", "program": "The DFT code, phono3py 4.13 and FourPhonon 1.3, with our own scripts for the force constants", "known_error": "In our test of r²SCAN near 300 K on 44 crystals that are bonded in three dimensions, it lay typically 13% above single crystals' measured values and 50% above polycrystals', and one in ten was off by a factor of 2. None of those was a metal or a magnet, or held hydrogen."}, "notes": ["The crystal is taken as perfectly ordered, and any mixing of its elements on one kind of site, as in a solid solution, would usually lower the conductivity, and greatly if their masses differ widely.", "The conductivity is a mean over directions, for the perfect lattice as it is at 0 K, whether or not that survives to this temperature.", "The force constants were fitted to the forces in 70 randomly displaced supercells, with Born charges found by perturbation theory with PBEsol+U, on the crystal as relaxed in that, with a U of 3.5 eV on Ru.", "The forces are those of the ferromagnetic state that was calculated, at 0 K. Heat that the spins carry is left out, and so is their scattering of phonons. That scattering would lower the lattice's part, above all where the spins are disordered. In our test at 300 K, MnF₂, MnO and MnTe, and NiO and Fe₂O₃ with a U, came out at 0.7 to 1.4 times their measured conductivities, but Cr₂O₃ at 3.4 times.", "The strongest bonds set the cubic forces' share, which says little of a loosely held atom.", "The carriers' medians are weighted by the heat that each mode carries, and that of the free path needn't be the product of the other two. These medians follow whichever modes still carry the heat, so more scattering can raise them.", "Branches are counted from the lowest at each wavevector.", "The phonons' mesh has 375 wavevectors, and a listed mode's share of the heat is that of all its equivalent wavevectors together. The modes nearest Γ also stand for the longer waves that the mesh misses, so their shares, and those of the lowest frequencies, depend on the mesh.", "Tunnelling between branches is in the conductivity, and is left out of the shares of the heat and of the medians.", "An element's sites are numbered in the order in which the structure lists them.", "The heat capacity and the diffusivity too are the vibrations' alone.", "Wavevectors q are in the reciprocal axes of the conventional cell.", "The remaining notes are on the crystal's structure and ground state.", "r²SCAN can choose the wrong magnetic order, or give one to a crystal that really has none."], "caution": "The crystal's structure or ground state is in some doubt; see the notes after the results.", "structure": {"cell": {"a": 9.752, "c": 9.482}, "sites": [["Y", "18f", 0.0478, 0.2676, 0.1671], ["Ru", "3a", 0, 0, 0], ["Ru", "3b", 0, 0, 0.5], ["O", "18f", 0.032, 0.209, 0.9034], ["O", "18f", 0.0433, 0.2003, 0.3961]], "relaxed_in": "r²SCAN", "starting_structure": "a calculated one from the Alexandria database"}, "values": {"conductivity_W_per_m_K": 7.6, "conductivity_by_axis_W_per_m_K": {"a": 8.4, "b": 8.4, "c": 6.2}, "isotopically_pure_conductivity_W_per_m_K": 7.7, "conductivity_in_100_nm_grains_W_per_m_K": 4.5, "conductivity_by_axis_within_one_100_nm_grain_W_per_m_K": {"a": 5.0, "b": 5.0, "c": 3.5}, "frequency_below_which_heat_is_carried_in_100_nm_grains_cm-1": {"50%": 84, "90%": 203}, "percent_of_heat_by_the_lowest_three_branches_in_100_nm_grains": 69, "lattice_thermal_diffusivity_mm2_per_s": 3.0, "isochoric_heat_capacity_MJ_per_m3_K": 2.53, "heat_carriers": {"median_free_path_nm": 71, "median_speed_km_per_s": 3.6, "median_lifetime_ps": 16, "percent_of_heat_capacity_that_carries_half_the_heat": 0.46}, "frequency_below_which_heat_is_carried_cm-1": {"50%": 62, "90%": 171}, "percent_of_heat_by_frequency_cm-1": {"0 to 50": 30, "50 to 75": 32, "75 to 100": 14, "100 to 125": 8, "125 to 150": 3, "150 to 175": 3, "175 to 200": 4, "200 to 225": 2, "over 225": 4}, "percent_of_heat_by_branch": {"1": 23, "2": 32, "3": 27, "4": 2, "5": 1, "6": 1, "7 to 60": 15}, "modes_that_carry_the_most_heat": [{"branch": 3, "at": "q = (1/5, 0, 0)", "equivalent_wavevectors": 6, "frequency_cm-1": 58, "speed_km_per_s": 7.2, "lifetime_ps": 27, "percent_of_heat": 9.2}, {"branch": 2, "at": "q = (1/5, 0, 0)", "equivalent_wavevectors": 6, "frequency_cm-1": 33, "speed_km_per_s": 4.0, "lifetime_ps": 70, "percent_of_heat": 7.4}, {"branch": 1, "at": "q = (1/5, 0, 0)", "equivalent_wavevectors": 6, "frequency_cm-1": 29, "speed_km_per_s": 3.6, "lifetime_ps": 56, "percent_of_heat": 4.6}, {"branch": 3, "at": "q = (0, 1/5, 1/5)", "equivalent_wavevectors": 6, "frequency_cm-1": 72, "speed_km_per_s": 6.6, "lifetime_ps": 18, "percent_of_heat": 4.2}, {"branch": 3, "at": "q = (1/5, 0, 1/5)", "equivalent_wavevectors": 6, "frequency_cm-1": 72, "speed_km_per_s": 6.6, "lifetime_ps": 15, "percent_of_heat": 3.5}, {"branch": 2, "at": "q = (1/5, 0, 1/5)", "equivalent_wavevectors": 6, "frequency_cm-1": 40, "speed_km_per_s": 3.8, "lifetime_ps": 42, "percent_of_heat": 3.4}, {"branch": 2, "at": "q = (0, 0, 1/5)", "equivalent_wavevectors": 2, "frequency_cm-1": 26, "speed_km_per_s": 3.7, "lifetime_ps": 120, "percent_of_heat": 3.3}, {"branch": 1, "at": "q = (0, 0, 1/5)", "equivalent_wavevectors": 2, "frequency_cm-1": 26, "speed_km_per_s": 3.7, "lifetime_ps": 120, "percent_of_heat": 3.3}], "heat_capacity_weighted_anharmonic_linewidth_percent_of_frequency": 1.7, "cubic_forces_at_classical_thermal_displacements_percent_of_harmonic": 13, "four_phonon_percent_of_heat_carrying_phonons_scattering": 3, "tunnelling_percent_of_conductivity": 6}, "ground_state": {"method": "r²SCAN", "program": "dft", "energy_above_hull_meV_per_atom": 61, "magnetic_order": "ferromagnetic", "kind_of_order_is_decided_in_this_method": false}, "notes_on_the_results": {"notes": ["The conductivity would be 3% higher without four-phonon scattering, and unchanged in the relaxation-time approximation.", "Our own correction for the longest sound waves, which phono3py's mesh samples poorly, gives 18% of the conductivity.", "The grains' walls are taken to scatter every phonon. The conductivity in grains includes 0.48 W/(m K) of tunnelling, which was calculated again with the walls' scattering added to the modes' widths. The values by axis within one grain include tunnelling.", "Tunnelling isn't calculated again for the mean values without four-phonon scattering and with one isotope of each element, but is held at 0.48 W/(m K).", "By the fitted force constants, the lowest optical mode at Γ is 127 cm⁻¹, moving the atoms mostly perpendicular to c, with 78% of its kinetic energy on Y and 13% on Ru; and the lowest mode of the waves that double the cell, at q = (1/2, 0, 1/2), is 86 cm⁻¹, with 61% of its kinetic energy on Y, 20% on Ru (20% on Ru2) and 19% on O (14% on O2). A mode can be low because its atoms are heavy, so these shares needn't show which atom is held most loosely.", "A separate calculation of its harmonic spectrum, by frozen waves, found no imaginary mode at its own wavevectors.", "The remaining notes are on the crystal's structure and ground state.", "The magnetic order is undecided, since the lowest states are too close to rank with confidence.", "The gap depends on the order: in r²SCAN and on the same k-points, another state, with opposed spins and no net moment, has a gap that is 0.08 eV wider.", "Without a U, the gap in r²SCAN of a compound with moments on an open d shell can be several times too narrow.", "The ground state leaves out spin–orbit coupling, which is strong on Ru, and can change or remove the moments, and with them the order and any gap."]}, "run_times": {"this_property": ["Drawing of randomly displaced supercells: 2 s on 4 vCPUs (AMD EPYC).", "r²SCAN single point, 14 runs (spin-polarised): from 26 s (60 atoms, 2×2×2 k-mesh) to 3.1 min (100 atoms, 12 k-points) on 16 vCPUs, summing to 16 min.", "r²SCAN single point, 55 runs (spin-polarised): from 62 s (60 atoms, 2×2×2 k-mesh) to 11 min (100 atoms, 2×2×2 k-mesh) on 4 vCPUs, summing to 3.6 h.", "r²SCAN single point, 5 runs (spin-polarised): from 4 s (80 atoms, 2×2×2 k-mesh) to 6 s (100 atoms, 12 k-points) on one H100 GPU, summing to 25 s.", "PBEsol+U single point, 5 runs (20 atoms, spin-polarised): from 12 s (54 k-points) to 36 s (160 k-points) on 4 vCPUs, summing to 1.8 min.", "PBEsol+U search for the lowest filling of the orbitals, 2 runs (20 atoms, 3×3×3 k-mesh, spin-polarised, light settings): 4 to 44 s each on 4 vCPUs (AMD EPYC 9R45).", "PBEsol+U relaxation (20 atoms, 54 k-points, spin-polarised, 6 steps): 80 s on 4 vCPUs (AMD EPYC 7R43).", "PBEsol+U single point with band energies, 3 runs (20 atoms, 160 k-points, spin-polarised): from 46 s (bands at 25 k-points) to 2.0 min (bands at 15 k-points) on 4 vCPUs, summing to 4.2 min.", "PBEsol+U DFPT permittivity and Born charges with their ground state (20 atoms, 81 k-points, 200-point k-mesh for the field's response in a reduced basis, spin-polarised): 3.1 min on one H100 GPU.", "phono3py and FourPhonon, phonon Boltzmann transport with three-phonon scattering and randomly sampled four-phonon processes, after a fit of force constants to given forces (20 atoms, 375 three-phonon q-points): 4.2 min on 16 vCPUs (AMD EPYC).", "Together these used 20 vCPU-hours and 3.5 min of an H100."]}}